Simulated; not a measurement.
{"title": "A matched pair for the selective deposition of Mo: MoO₂Cl₂, with hexyne as the inhibitor, on Mo(110) and on HfO₂", "precursor": "MoO₂Cl₂ [dichlorodioxomolybdenum]", "inhibitor": "hexyne [3-hexyne]", "co-reactant": "H₂ [hydrogen]", "series": ["Selective deposition: MoO₂Cl₂ [dichlorodioxomolybdenum], after hexyne [3-hexyne], on two surfaces. The first is each member in turn, and the second is amorphous HfO₂ with 6.7 OH per nm²", "Selective deposition: MoO₂Cl₂ [dichlorodioxomolybdenum], after each inhibitor, on two surfaces. The first is bare Mo(110), and the second is amorphous HfO₂ with 6.7 OH per nm²", "Selective deposition: MoO₂Cl₂ [dichlorodioxomolybdenum], after hexyne [3-hexyne], on two surfaces. The first is bare Mo(110), and the second is each member in turn"], "method": "Plane-wave PAW DFT, on periodic slabs. Learned potentials quenched any glass and proposed the poses and paths, and r²SCAN+rVV10 refined the lowest, so it gives the structures, bond lengths and charges. The other functionals' energies are single points on those structures, with hybrids only where the slab has a gap. A lower pose or path may exist, and only a few sorts of first reaction were searched. On a layer those were up to three sorts at what is left of the surface, and one attack on the inhibitor.", "known_errors": "Such calculations failed our test of whether they predict a measured selectivity. A kinetic rule, which we fixed beforehand, turned their energies into a call of growth on one surface, on the other, or with no selectivity. It was right for 22 of 50 published cases (44%), where always saying “no selectivity” is right for 25. Of the 25 selective cases it got 6 and had 3 backwards, and it called 9 of the other 25 selective. Where all the functionals agreed it was right for 19 of 38. On 24 further cases it got 11, as does that same guess. This tests the slabs, the energies and that rule together, and says nothing of any one energy's accuracy. The simpler comparisons of rates that are given here weren't tested themselves, and neither they nor the methods' agreement should be read as a forecast of whether or where a film grows. Each surface is one small, ideal patch, which is taken to stay as it is. A rate is that of the most reactive site that was found, however scarce, so a face with few such sites can seem as reactive as one with many. Steps, grain boundaries, dirt, later reactions, the precursor's decomposition in the gas and the growth of nuclei are left out, so a ratio of first steps' rates isn't a film's selectivity. This method's transition states missed our check against measurements: r²SCAN+rVV10 put 18 of 19, mostly of small molecules on silicon and metals, lower against the gas than experiments do, and was off by 0.38 eV on average (76% of their mean size, or 3.7 decades in a rate at 250 °C), and rev-vdW-DF2 by 0.30 eV (59%). A second check judged r²SCAN+rVV10's mean errors by pass marks that we fixed beforehand. Its measurements are mostly of small molecules, and its desorptions mostly of weakly bound ones, near 200 K. The 55 free-energy barriers to desorption from metals were 22% off, mostly too high, which passes, but is no better than guessing one value for all (rev-vdW-DF2 was 30% off, mostly too low, and misses). Without Au and Ag r²SCAN+rVV10's error is 32%, which would miss. The 31 on bare oxides and graphite were 18% off, which passes (rev-vdW-DF2 was 29% off, and misses). The 20 prefactors of desorption were 1.5 decades off, mostly too high, which only just passes, but is no better than guessing one value for all. The 16 free-energy barriers to a first reaction on metals were 26% off, mostly too low, which misses (rev-vdW-DF2 was 26% off, mostly too low, and misses). The 14 free-energy barriers to a layer's decomposition on metals were 51% off, mostly too high, which misses, and is no better than guessing one value for all (rev-vdW-DF2 was 50% off, and misses). The worst was four times too high, in a perfect layer that left its fragments no free site, and 3 more layers gave no value. The 10 chances that a precursor reacts at a collision were 4.2 decades off, too high in 8, which misses, and is no better than guessing one value for all (rev-vdW-DF2 was 4.0 decades off, too high in 8, and misses). About half of those references are our estimates from the dose that saturates a face, whereas the calculation is for its best site. The 12 chances that H₂ or CH₄ reacts at a collision with a metal were 1.6 decades off, too high in 12, which passes (rev-vdW-DF2 was 1.0 decades off, too high in 10, and passes). The 43 full layers' densities were 27% off, which misses. On metals the outcome was right for 42 of 43 molecules that react on heating, and 18 of 27 that leave whole, which misses. Another 5 of its slowest cases hadn't ended. No rate was checked for a precursor of Mo, Ru or Hf, on a native oxide, or for any precursor on a layer.", "definitions": "Energies are electronic ones, in eV, with no zero-point term. A binding energy, a top and a reaction energy count from the surface and the molecule apart, and are negative where they lie lower. A reaction's top is its highest saddle, or what stands in for one, and its products may lie higher still. Its barrier is that top above the whole molecule's bound state, as it's given. No barrier was searched between that state and the gas or a path's start, so the desorption barrier is taken as the binding's size. A reaction's values are those of the site where its path was followed, and its product may lie lower at another. A table of the fastest reaction's rates takes each method's own fastest at each temperature. But on a layer each reaction's way in from the gas was followed too, and gives the top where it's the harder step. A layer's loss counts from the intact layer, with any co-reactant apart. It's that of one of the better-held molecules, so a weaker one may go sooner, and the last ones later. A method that has no value for it is given r²SCAN+rVV10's in the fates. Those and the uptakes are a freshly dosed layer's, before any co-reactant. A star marks what is bound to the surface, and ·H a molecule or ligand that has taken up a hydrogen.", "rates": {"about": "Rates are by transition-state theory, from each named method's energies on r²SCAN+rVV10's structures, with a value for each temperature. The spread is the range of the methods' logarithms. rev-vdW-DF2 and optB88-vdW are close kin, so their agreement shows little. Gases are ideal, with their translation, rigid rotation, symmetry number and spin. Calculated vibrations are r²SCAN+rVV10's harmonic ones, of the whole molecule and of the surface's light atoms that it engages. A small imaginary one counts as real, and any under 50 cm⁻¹ is raised to that. Vibrations from the clean face are r²SCAN+rVV10's harmonic ones for the same sort of state without the inhibitor, so they leave out any entropy that crowding takes. Estimated vibrations come from a rule of ours, which turns a gas's rigid motions into soft vibrations and is fitted to calculated ones, so their prefactors are only typical ones. On 919 calculated states, most of them outside that fit, it misses the free energy's thermal part by 12% on average (about 13-fold in a rate at 280 °C), and by far more with bulky ligands, so it's shifted to match a like calculated state where there is one. Every site is taken to cover 0.2 nm², to match the calculated one, to ignore its neighbours and to trap each molecule that strikes it while it's empty. Desorption follows from that by detailed balance. “At once” marks a constant over kT/h, about 10¹³ s⁻¹, where this theory fails and no spread is given. A reaction's rate is how fast an unreacted site is converted for good, if that were its only reaction. A product can fall back until its by-product leaves, or until a further step uses it up, which is assumed to take a second. Only the time that a site spends unreacted is counted, so a rate can exceed that step's. A reaction with no barrier, whose product lies below the bound molecule, is taken straight from the gas, with no wait as that molecule, so its rate is an upper limit. A layer's group that leaves as a molecule counts as lost only once it's in the gas. An H atom that splits off an arriving molecule on a metal is assumed not to return. The rate includes the wait for a molecule, so it can't exceed the collisions, and methods that all reach that limit may still differ on the barrier. Tunnelling, other conformers and a weakly bound molecule's free gliding are left out, so the spread isn't the whole error. These are single steps on an ideal face, and not rates of growth.", "celsius": [250, 400, 550], "pressures_Pa": {"precursor": 10, "inhibitor": 100, "co-reactant": 100}}, "surfaces": {"Mo(110)": {"is": "bare Mo(110)", "work_function_eV": {"r²SCAN+rVV10": 4.74}}, "HfO₂": {"is": "amorphous HfO₂ with 6.7 OH per nm²", "note": "This is one patch of 1.2 nm² of one glass, whose sites differ from each other and from other patches'.", "slab's_band_edges_from_the_vacuum_eV": {"r²SCAN+rVV10": {"highest_filled": -5.69, "lowest_empty": -1.4}, "HSE06-D3(BJ)": {"highest_filled": -6.39, "lowest_empty": -1.07}}}}, "precursor_on_the_clean_surfaces": {"Mo(110)": {"cell": "1.12 nm², 64 atoms before the gas, 3×3 k-points and 540 eV", "doubts": ["Some of these results are doubtful; see the notes after them."], "whole_molecule": {"held_by": "4 bonds between its Mo and the face's Mo, 4 bonds between its O and the face's Mo and 5 bonds between its Cl and the face's Mo", "shortest_distances_Å": {"its Mo to the face's Mo": 2.39, "its O to the face's Mo": 1.91, "its Cl to the face's Mo": 2.51}, "its_most_stretched_bond": "Mo–Cl, by 27%", "bader_charge_of_the_bound_molecule_e": -2.42, "binding_energy_eV": {"r²SCAN+rVV10": -5.06, "rev-vdW-DF2": -4.54, "optB88-vdW": -4.52, "spread": "0.54 eV (11%)"}, "vibrations": "calculated", "desorption": {"log10_prefactor_per_second_at_400_C": 17.6, "log10_rate_constant_per_second": {"r²SCAN+rVV10": [-30.1, -19.5, -12.7], "rev-vdW-DF2": [-25.1, -15.5, -9.5], "optB88-vdW": [-24.9, -15.4, -9.4], "spread": [5.2, 4.1, 3.3]}}}, "fastest_reaction_by_r²SCAN+rVV10_at_400_C": {"equation": "MoO₂Cl₂ → MoO₂Cl* + Cl*", "doubts": ["Some of these results are doubtful; see the notes after them."], "sort": "scission of its Mo–Cl bond", "bader_charge_of_the_gas's_atoms_at_its_end_e": -2.71, "reaction_energy_eV": {"r²SCAN+rVV10": -5.98, "rev-vdW-DF2": -5.35, "optB88-vdW": -5.3, "spread": "0.68 eV (11%)"}, "vibrations": "calculated", "notes_on_the_results": {"doubts": ["No barrier was found on the path to its product, so its rate is an upper limit.", "Its reaction energy is that of a lower form of the product, to which no way was calculated."]}}, "other_reactions": [{"equation": "MoO₂Cl₂ → MoOCl* + O* + Cl*, in which further bonds part too", "doubts": ["Some of these results are doubtful; see the notes after them."], "r²SCAN+rVV10": {"reaction_energy_eV": -6.15}, "notes_on_the_results": {"doubts": ["Another proposed path, which might be lower, came to nothing in DFT.", "One of its bonds parts where no saddle was located, so its saddle is that of another stage.", "Bonds other than its own changed too, and the energies include that."]}}], "notes_on_the_results": {"doubts": ["The bound molecule has a bond far longer than in the gas (Mo–Cl, by 27%), so it's only loosely called whole.", "The single point of the bound molecule has a force of 0.18 eV/Å, where the run that made its structure had 0.02. That run had no spin, and the single point has moments."]}}, "HfO₂": {"cell": "1.19 nm², 105 atoms before the gas, 1×1 k-points and 540 eV", "doubts": ["Some of these results are doubtful; see the notes after them."], "whole_molecule": {"held_by": "2 bonds between its Mo and the face's O, 1 bond between its O and the face's Hf, 1 hydrogen bond between its Cl and the face's H and 1 hydrogen bond between its O and the face's H", "shortest_distances_Å": {"its Mo to the face's O": 2.07, "its O to the face's Hf": 2.21, "its Cl to the face's H": 2.14}, "its_most_stretched_bond": "Mo–Cl, by 9%", "bader_charge_of_the_bound_molecule_e": -0.22, "binding_energy_eV": {"r²SCAN+rVV10": -1.92, "rev-vdW-DF2": -1.5, "optB88-vdW": -1.7, "HSE06-D3(BJ)": -1.88, "ωB97M-V": -1.86, "spread": "0.42 eV (22%)"}, "vibrations": "calculated", "desorption": {"log10_prefactor_per_second_at_400_C": 18.1, "log10_rate_constant_per_second": {"r²SCAN+rVV10": [0.8, 4.7, 7.1], "rev-vdW-DF2": [4.8, 7.8, 9.7], "optB88-vdW": [3.0, 6.4, 8.5], "HSE06-D3(BJ)": [1.3, 5.0, 7.4], "ωB97M-V": [1.4, 5.1, 7.5], "spread": [4.0, 3.1, 2.6]}}}, "fastest_reaction_by_r²SCAN+rVV10_at_400_C": {"equation": "O–H* + MoO₂Cl₂ → O–MoO₂Cl* + HCl", "doubts": ["Some of these results are doubtful; see the notes after them."], "sort": "exchange of its Cl with the face's O–H", "lengths_at_its_top_Å": {"O–H, parting": 1.37, "H–Cl, forming": 1.44, "Mo–O, forming": 1.89}, "reaction_energy_with_the_by_product_in_the_gas_eV": {"r²SCAN+rVV10": -1.02, "rev-vdW-DF2": -0.77, "optB88-vdW": -0.89, "HSE06-D3(BJ)": -1.1, "ωB97M-V": -1.01, "spread": "0.33 eV (32%)"}, "the_same_with_the_product_settled_to_a_lower_form_which_the_rates_do_not_use_eV": {"r²SCAN+rVV10": -1.22, "rev-vdW-DF2": -0.93, "optB88-vdW": -1.05, "HSE06-D3(BJ)": -1.31, "ωB97M-V": -1.21, "spread": "0.38 eV (31%)"}, "desorption_barrier_of_the_by_product_eV": {"r²SCAN+rVV10": 0.36, "rev-vdW-DF2": 0.33, "optB88-vdW": 0.36, "HSE06-D3(BJ)": 0.38, "ωB97M-V": 0.28, "spread": "0.10 eV (28%)"}, "vibrations": "calculated", "log10_prefactor_per_second_at_400_C": 12.4, "notes_on_the_results": {"doubts": ["An approximate top stands in for its transition state, so its rate is rough.", "Its top is a saddle that a separate search of ours found, and wasn't converged again here."]}}, "other_reactions": [{"equation": "MoO₂Cl₂ → MoO₂Cl* + Cl*", "doubts": ["Some of these results are doubtful; see the notes after them."], "r²SCAN+rVV10": {"reaction_energy_eV": -1.87}, "notes_on_the_results": {"doubts": ["At 400 °C its product mostly falls back.", "One of its bonds parts where no saddle was located, so its saddle is that of another stage.", "Its saddle is very loose, or another motion's."]}}, {"equation": "O–H* + MoO₂Cl₂ → O–MoOCl₂(OH)*", "doubts": ["Some of these results are doubtful; see the notes after them."], "r²SCAN+rVV10": {"reaction_energy_eV": -1.96}, "notes_on_the_results": {"doubts": ["At 400 °C its product mostly falls back.", "Its reaction energy is that of a lower form of the product, to which no way was calculated."]}}], "notes_on_the_results": {"doubts": ["D3's coefficients for Mo switch near these structures, by a step of about 0.09 eV for each such atom, so HSE06-D3(BJ)'s values are less sure."]}}}, "inhibitor_on_the_clean_surfaces": {"Mo(110)": {"cell": "1.12 nm², 64 atoms before the gas, 3×3 k-points and 510 eV", "whole_molecule": {"held_by": "6 bonds between its C and the face's Mo", "shortest_distances_Å": {"its C to the face's Mo": 2.14}, "its_most_stretched_bond": "C–C, by 17%", "bader_charge_of_the_bound_molecule_e": -1.14, "binding_energy_eV": {"r²SCAN+rVV10": -4.51, "rev-vdW-DF2": -4.14, "optB88-vdW": -4.0, "spread": "0.51 eV (11%)"}, "vibrations": "calculated", "desorption": {"log10_prefactor_per_second_at_400_C": 18.6, "log10_rate_constant_per_second": {"r²SCAN+rVV10": [-24.5, -14.9, -8.8], "rev-vdW-DF2": [-20.9, -12.1, -6.5], "optB88-vdW": [-19.6, -11.0, -5.7], "spread": [4.9, 3.9, 3.1]}}}, "fastest_reaction_by_r²SCAN+rVV10_at_400_C": {"equation": "hexyne → C₆H₉* + H*, by C–H scission", "doubts": ["Some of these results are doubtful; see the notes after them."], "sort": "scission of one of its C–H bonds", "lengths_at_its_top_Å": {"C–H, parting": 1.64}, "bader_charge_of_the_gas's_atoms_at_its_end_e": -1.77, "reaction_energy_eV": {"r²SCAN+rVV10": -4.54, "rev-vdW-DF2": -4.16, "optB88-vdW": -4.0, "spread": "0.54 eV (12%)"}, "vibrations": "calculated", "log10_prefactor_per_second_at_400_C": 13.3, "notes_on_the_results": {"doubts": ["By r²SCAN+rVV10 at 400 °C its H could return within a second, so its rate holds only if that H is carried off.", "Its reaction energy is that of a lower form of the product, to which no way was calculated."]}}}, "HfO₂": {"cell": "1.19 nm², 105 atoms before the gas, 1×1 k-points and 540 eV", "whole_molecule": {"held_by": "no bond or hydrogen bond, going by distances", "shortest_distances_Å": {"its C to the face's Hf": 2.91}, "bader_charge_of_the_bound_molecule_e": 0.02, "binding_energy_eV": {"r²SCAN+rVV10": -0.95, "rev-vdW-DF2": -0.77, "optB88-vdW": -1.01, "HSE06-D3(BJ)": -1.05, "ωB97M-V": -1.04, "spread": "0.28 eV (29%)"}, "vibrations": "calculated", "desorption": {"log10_prefactor_per_second_at_400_C": 16.7, "log10_rate_constant_per_second": {"r²SCAN+rVV10": [8.8, 10.6, 11.7], "rev-vdW-DF2": [10.6, 12.0, 12.8], "optB88-vdW": [8.3, 10.2, 11.3], "HSE06-D3(BJ)": [7.9, 9.9, 11.1], "ωB97M-V": [8.0, 10.0, 11.2], "spread": [2.7, 2.1, 1.7]}}}, "fastest_reaction_by_r²SCAN+rVV10_at_400_C": {"equation": "O–H* + hexyne → O–(hexyne·H)*", "doubts": ["Some of these results are doubtful; see the notes after them."], "sort": "addition of the face's O–H across its C≡C bond", "lengths_at_its_top_Å": {"O–H, parting": 0.99, "O–H, forming": 1.73, "O–C, forming": 2.08}, "bader_charge_of_the_gas's_atoms_at_its_end_e": 0.55, "reaction_energy_eV": {"r²SCAN+rVV10": -1.93, "rev-vdW-DF2": -1.78, "optB88-vdW": -1.92, "HSE06-D3(BJ)": -2.05, "ωB97M-V": -1.83, "spread": "0.27 eV (14%)"}, "vibrations": "calculated", "log10_prefactor_per_second_at_400_C": 10.8, "notes_on_the_results": {"doubts": ["Its top is that of an earlier step, on the one way that DFT traced back from its path's start, and another way might be lower."]}}}}, "inhibitor_layers": {"Mo(110)": {"form": "a layer of C₆H₉ from hexyne, held by C–Mo bonds (hexyne → C₆H₉* + ½ H₂)", "molecules_in_the_cell": 5, "molecules_per_nm2": 3.3, "height_Å": 4.7, "bonds_to_the_face": {"C–Mo": {"for_each_molecule": 7.2, "mean_Å": 2.26}}, "share_of_the_face_hidden_from_above": 0.96, "widest_opening_from_above_Å": 0.9, "widest_opening_with_one_missing_Å": 2.6, "energy_of_adding_the_first_eV": {"r²SCAN+rVV10": -3.76, "rev-vdW-DF2": -3.53, "optB88-vdW": -3.39, "spread": "0.37 eV (10%)"}, "loss_by_H₂": {"equation": "C₆H₉* + H₂ → hexyne + H*", "doubts": ["Some of these results are doubtful; see the notes after them."], "note": "In r²SCAN+rVV10 its top is crossed far faster than this, and the rate is set by the escape of what leaves.", "reaction_energy_with_the_by_product_adsorbed_eV": {"r²SCAN+rVV10": -1.22, "rev-vdW-DF2": -1.0, "optB88-vdW": -1.0, "spread": "0.22 eV (18%)"}, "reaction_energy_with_the_by_product_in_the_gas_eV": {"r²SCAN+rVV10": 1.8, "rev-vdW-DF2": 1.67, "optB88-vdW": 1.59, "spread": "0.21 eV (12%)"}, "vibrations": "calculated", "log10_rate_per_molecule_per_second": {"r²SCAN+rVV10": [-10.0, -4.3, -1.7], "rev-vdW-DF2": [-7.2, -3.3, -0.9], "optB88-vdW": [-6.4, -2.7, -0.4], "spread": [3.6, 1.6, 1.3]}, "notes_on_the_results": {"doubts": ["One of its bonds parts where no saddle was located, so its saddle is that of another stage.", "Its saddle is very loose, or another motion's.", "The layer is crowded, in that its weakest molecule gains 1.1 eV less than a lone one in r²SCAN+rVV10. Any one molecule's loss can relieve that, so a fast loss may only thin the layer."]}}}, "HfO₂": {"no_layer": "No layer was built, since by r²SCAN+rVV10 the whole molecule leaves within a second even at 100 °C, and no reaction that was found would leave a lasting product within an hour at 1 kPa and up to 400 °C."}}, "precursor_on_a_full_layer": {"Mo(110)": {"cell": "1.54 nm², with 163 atoms in the slab and its layer, 2×2 k-points and a cutoff of 540 eV", "doubts": ["Some of these results are doubtful; see the notes after them."], "not_searched": ["No attack on the inhibitor was searched, since none of the usual sorts suits it and this precursor."], "whole_molecule": {"held_by": "the charge that it has traded with the surface, with no bond or hydrogen bond, going by distances", "shortest_distances_Å": {"its O to an inhibitor's H": 2.4}, "height_of_its_Mo_above_the_undisturbed_layer's_highest_heavy_atom_Å": 2.0, "bader_charge_of_the_bound_molecule_e": -0.43, "binding_energy_eV": {"r²SCAN+rVV10": -0.68, "rev-vdW-DF2": -0.56, "optB88-vdW": -0.74, "spread": "0.18 eV (26%)"}, "vibrations": "estimated", "desorption": {"log10_prefactor_per_second_at_400_C": 16.4, "log10_rate_constant_per_second": {"r²SCAN+rVV10": [11.3, 12.4, 13.1], "rev-vdW-DF2": [12.4, "at once", "at once"], "optB88-vdW": [10.7, 12.0, 12.8], "spread": [1.7, null, null]}}}, "notes_on_the_results": {"doubts": ["The bound precursor is partly or wholly an ion, with no bond to the face or the layer. Such ions repel, so this binding holds only for about one to a cell, and doesn't show that they would fill the sites. No hybrid checked that transfer of charge, which semilocal functionals tend to overstate."]}}}, "precursor_on_a_layer_with_one_molecule_missing": {"Mo(110)": {"cell": "1.54 nm², with 148 atoms in the slab and its layer, 2×2 k-points and a cutoff of 540 eV", "not_searched": ["No further reaction was searched, since in the learned potential the precursor reacts freely with the face itself."], "whole_molecule": {"held_by": "bonding of its Mo to the face's Mo, bonding of its O to the face's Mo and bonding of its Cl to the face's Mo", "shortest_distances_Å": {"its Mo to the face's Mo": 2.53}, "height_of_its_Mo_above_the_undisturbed_layer's_highest_heavy_atom_Å": -1.8, "bader_charge_of_the_bound_molecule_e": -2.28, "binding_energy_eV": {"r²SCAN+rVV10": -4.7, "rev-vdW-DF2": -4.09, "optB88-vdW": -4.1, "spread": "0.61 eV (13%)"}, "vibrations": "estimated", "desorption": {"log10_prefactor_per_second_at_400_C": 18.2, "log10_rate_constant_per_second": {"r²SCAN+rVV10": [-26.1, -16.2, -10.0], "rev-vdW-DF2": [-20.2, -11.6, -6.2], "optB88-vdW": [-20.2, -11.6, -6.2], "spread": [5.9, 4.6, 3.8]}}}, "fastest_reaction_by_r²SCAN+rVV10_at_400_C": {"equation": "MoO₂Cl₂ → MoO₂Cl* + Cl*", "doubts": ["Some of these results are doubtful; see the notes after them."], "sort": "scission of its Mo–Cl bond", "lengths_at_its_top_Å": {"Mo–Cl, parting": 2.94}, "reaction_energy_eV": {"r²SCAN+rVV10": -4.83, "rev-vdW-DF2": -4.15, "optB88-vdW": -4.07, "spread": "0.76 eV (16%)"}, "vibrations": "from the clean face and estimated", "log10_prefactor_per_second_at_400_C": 13.2, "notes_on_the_results": {"doubts": ["By r²SCAN+rVV10 at 400 °C its product mostly falls back, so its rate rests on the assumed further step, and would be higher if that is quicker, as when its parts move apart on the metal or one of them desorbs.", "Its saddle wasn't followed down to the reactants and the products.", "Other bonds changed too, or an inhibitor was pushed up, and the energies include that."]}}}}, "comparison": {"about": "These are calculated steps on ideal slabs, and no forecast of whether or where a film grows, even where the methods agree. A rule that we built on such steps called 22 of 50 published cases of selective deposition rightly (44%), where always saying “no selectivity” gets 25. What follows comes from the same states as the rates above. The precursor's uptake is how often an empty site gains it for at least a second. Where the bound molecule stays that long, every collision is assumed to count, less any that a calculated saddle before that state turns back. Otherwise it's the collisions times the chance of its likeliest reaction that leaves its central atom there. It has a range where a product can fall back or carry that atom off, or where the whole molecule, if it ignored its neighbours, would fill most sites but leaves within a second, as the further step that uses that state up takes a second or no time. Where r²SCAN+rVV10 has a by-product leave within that second, its calculated exit is the further step, and gives no range. By our own criterion the inhibitor stays where a lone molecule takes the layer's form within 100 s at 100 Pa, and then can't return to the gas within a second. A form that loses an H to a metal, or an acidic one to a bare metallic nitride's N or a metal's adsorbed O (whose hop to the metal is assumed), stays instead unless it's over 0.2 eV uphill in free energy, with that H adsorbed or gone as H₂ at 0.1 Pa, and always where we lack the H's energy. The layer is then taken to be complete, unless heat removes one of its molecules, or takes one over the top of a scission on a metal (other than a β hydrogen's), within a second, which may only thin it, and the precursor then has no rate. Nor has it where a form that wouldn't last crosses such a top, or loses one of two fragments other than H, sooner than it returns to the gas. Otherwise, where no form stays the surface is taken to be clean, though a few molecules may still break there, and where only another form does, whose layer wasn't calculated, the precursor has no rate. A layer is full by our own cut-off on what a further molecule gains, and a missing molecule's site is as it was before the inhibitor came. Further bonds, cross-links and reactions of a molecule's leftover ligands are left out, and only a few sorts of loss were searched. A form that has given off a by-product is assumed not to return, though on a hydroxylated oxide it might, by taking a neighbouring OH's proton.", "the_inhibitor's_fate": {"Mo(110)": {"note": "These leave out its decomposition, which has no calculated rate.", "r²SCAN+rVV10": ["stays unless it decomposes", "stays unless it decomposes", "stays unless it decomposes"], "rev-vdW-DF2": ["stays unless it decomposes", "stays unless it decomposes", "stays unless it decomposes"], "optB88-vdW": ["stays unless it decomposes", "stays unless it decomposes", "stays unless it decomposes"]}, "HfO₂": {"r²SCAN+rVV10": ["reacts too slowly to stay", "reacts too slowly to stay", "reacts too slowly to stay"], "rev-vdW-DF2": ["reacts too slowly to stay", "reacts too slowly to stay", "reacts too slowly to stay"], "optB88-vdW": ["reacts too slowly to stay", "reacts too slowly to stay", "reacts too slowly to stay"], "HSE06-D3(BJ)": ["reacts too slowly to stay", "reacts too slowly to stay", "reacts too slowly to stay"], "ωB97M-V": ["reacts too slowly to stay", "reacts too slowly to stay", "reacts too slowly to stay"]}}, "log10_of_the_precursor's_uptake_on_Mo(110)_over_that_on_HfO₂": {"without the inhibitor": {"r²SCAN+rVV10": [0.0, 0.0, 0.0], "rev-vdW-DF2": [0.0, 0.0, 0.1], "optB88-vdW": [0.0, 0.0, 0.0], "spread": [0.0, 0.0, 0.1]}}, "at_400_C": {"the inhibitor": "By r²SCAN+rVV10, on Mo(110) the inhibitor stays unless it decomposes, and on HfO₂ it reacts too slowly to stay. On Mo(110) one more molecule would still lower the free energy, by about 0.5 eV, so a real layer may be denser, and may block better. On Mo(110) no rate is given for the layer's loss by heat. The film's own surface is like Mo(110), so in this model further doses of the inhibitor would fare on the film as they do there.", "without the inhibitor": "By r²SCAN+rVV10, on Mo(110) the precursor binds by 5.1 eV and stays, and is assumed to be taken up at every collision, which is an upper limit, as any barrier on its way in is left out. On Mo(110) its bound state already has a bond far longer than in the gas, and so is partly reacted. On HfO₂ the precursor is taken up by reacting (O–H* + MoO₂Cl₂ → O–MoO₂Cl* + HCl), at very roughly 10^4 s⁻¹. On HfO₂ the top is approximate, so the rate is rough. Its calculated uptake is within tenfold on the two by all 3 methods. It's over 1 s⁻¹ on both by all 3 methods."}}}